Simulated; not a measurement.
{"formula": "In2ThBr6", "space_group": "C2/c", "property": "dielectric response", "method": {"name": "r²SCAN perturbation theory for the field, and r²SCAN+rVV10 finite displacements for the vibrations, at 0 K", "program": "dft", "known_error": "In our tests against measurements, in r²SCAN, electronic permittivities of main-group and closed-shell compounds were typically 4% too high (65 crystals)."}, "notes": ["The indices and the reflectance, at normal incidence, hold well below the gap and above the vibrations, and the polarisability is by Clausius and Mossotti's relation. A single permittivity is a mean over directions, and the single index and the reflectance follow from the mean electronic permittivity. The principal indices are listed lowest first, and the birefringence is their spread.", "Tensors have x along a and y in the plane of a and b, and a Born tensor is that of the atom at its site's listed position, with a row for each direction of the field. An element's sites are numbered in the structure's order.", "The listed frequencies are harmonic, at Γ and transverse, with each degenerate set given once. Stability away from Γ wasn't calculated.", "The values leave out spin–orbit coupling.", "The remaining notes are on the crystal's structure and ground state.", "The gap of a halide in r²SCAN+rVV10 is typically 25 to 35% too narrow, by our tests."], "caution": "Some of these results are doubtful; see the notes after them.", "structure": {"cell": {"a": 8.81, "b": 14.362, "c": 9.014, "beta": 92.97}, "sites": [["In", "8f", 0.0038, 0.1522, 0.0067], ["Th", "4e", 0, 0.441, 0.25], ["Br", "8f", 0.037, 0.3832, 0.9437], ["Br", "8f", 0.1931, 0.0077, 0.2753], ["Br", "8f", 0.2023, 0.2745, 0.2858]], "relaxed_in": "r²SCAN+rVV10", "starting_structure": "a calculated one from the Materials Project"}, "values": {"static_permittivity": null, "electronic_permittivity": 4.99, "ionic_permittivity": null, "refractive_index": 2.23, "principal_refractive_indices": [2.204, 2.238, 2.257], "birefringence": 0.053, "reflectance_below_the_gap": 0.145, "electronic_polarisability_Å3_per_formula_unit": 38.8, "static_permittivity_tensor": null, "electronic_permittivity_tensor": [[4.99, 0, -0.05], [0, 5.09, 0], [-0.05, 0, 4.88]], "born_charges_e": [{"site": "In", "mean": 2.22, "tensor": [[2.11, -0.24, 0.01], [-0.26, 2.37, 0.23], [-0.05, 0.22, 2.18]]}, {"site": "Th", "mean": 5.4, "tensor": [[5.7, 0, -0.49], [0, 5.19, 0], [-0.26, 0, 5.31]]}, {"site": "Br1", "mean": -1.48, "tensor": [[-0.57, 0.04, 0.16], [0.08, -1.67, 0.29], [0.15, 0.42, -2.2]]}, {"site": "Br2", "mean": -1.73, "tensor": [[-2.6, 0.72, 0.26], [0.61, -1.39, -0.05], [0.25, 0, -1.22]]}, {"site": "Br3", "mean": -1.71, "tensor": [[-1.79, -0.03, -0.19], [0.16, -1.91, 0.18], [-0.22, 0.17, -1.42]]}], "infrared_active_frequencies_cm-1": [11, 13, 26, 28, 32, 39, 43, 56, 62, 71, 73, 77, 91, 96, 100, 110, 117, 120, 131, 135, 147, 154, 159, 188], "permittivity_that_each_adds": null, "other_optical_frequencies_cm-1": [11, 16, 24, 28, 37, 40, 41, 48, 52, 54, 59, 68, 70, 87, 87, 89, 95, 103, 107, 122, 124, 134, 139, 146, 166, 166, 176], "highest_polar_longitudinal_frequency_cm-1": 192}, "ground_state": {"method": "r²SCAN+rVV10", "program": "dft", "energy_above_hull_meV_per_atom": 0, "magnetic_order": "none"}, "notes_on_the_results": {"notes": ["The static permittivity is too unsure to count as a result. A polar vibration, at 11 cm⁻¹, is too near zero to tell whether the crystal would distort, since for such a vibration a real frequency under 20 cm⁻¹ can't be told from an imaginary one. As calculated, the static permittivity would be 29.1 along b, and from 28.1 to 185 in the plane of a and c, with a mean of 80.8. The polar vibrations' mean frequency, weighted by what each adds and taken over inverse squares, is only roughly 13 cm⁻¹.", "The lowest optical vibration's kinetic energy is 90% In, and the highest one's 100% Br.", "The structure's symmetry forbids piezoelectricity.", "The remaining notes are on the crystal's structure and ground state.", "Learned potentials relaxed some other structures of this formula and put them higher, and DFT didn't calculate them, so one may still be lower."]}, "run_times": {"this_property": ["r²SCAN+rVV10 finite-difference Γ-point phonons with their ground state (18 atoms, 36 k-points): 5.5 min on 16 vCPUs (Intel Xeon).", "r²SCAN DFPT permittivity and Born charges with their ground state (18 atoms, 36 k-points, further k-points of its own for the field's response): 31 s on 16 vCPUs (AMD EPYC).", "Together these used 97 vCPU-minutes."]}}